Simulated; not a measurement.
{"formula": "Zn3TeSe2", "space_group": "Cc", "property": "electric field gradients and quadrupole couplings", "method": {"name": "r²SCAN+rVV10", "program": "dft", "known_error": "In our tests on 74 crystals, 83 quadrupole couplings of various elements lay typically 10% from the measured ones, and within 25% four times in five, though small ones can be far off."}, "notes": ["The gradients are for atoms at rest. Vzz is the tensor's principal value of largest size. A coupling is the size of eQVzz/h, for the isotope's tabulated quadrupole moment Q (Stone, IAEA, INDC(NDS)-0833, 2021). A site's number counts its element's sites in the structure's order.", "Spin–orbit coupling is left out, which can move the gradients at and beside Te. In our tests it moved some heavy elements' by next to nothing, and Bi's in Bi₂Se₃ by over half.", "The remaining notes are on the crystal's structure and ground state.", "The gap in r²SCAN+rVV10 is typically 20 to 30% too narrow, by our tests.", "With spin–orbit coupling a gap in r²SCAN+rVV10 is usually too narrow, so it needn't be nearer the real one than the gap without."], "caution": "Some of these results are doubtful; see the notes after them.", "values": {"sites": {"Zn1": {"Vzz_1e21_V_per_m2": 0.43, "asymmetry": 0.88, "Vzz_axis": "at 83° to its shortest bond (to Se)", "isotope": "67Zn", "quadrupole_coupling_size_MHz": 1.26, "highest_NQR_line_MHz": 0.34}, "Zn2": {"Vzz_1e21_V_per_m2": 0.44, "asymmetry": 0.5, "Vzz_axis": "at 89° to its shortest bond (to Se)", "isotope": "67Zn", "quadrupole_coupling_size_MHz": 1.29, "highest_NQR_line_MHz": 0.37}, "Zn3": {"Vzz_1e21_V_per_m2": -0.71, "asymmetry": 0.88, "Vzz_axis": "at 30° to its shortest bond (to Se)", "isotope": "67Zn", "quadrupole_coupling_size_MHz": 2.09, "highest_NQR_line_MHz": 0.565}, "Te": {"Vzz_1e21_V_per_m2": -2.36, "asymmetry": 0.36}, "Se1": {"Vzz_1e21_V_per_m2": 1.69, "asymmetry": 0.75}, "Se2": {"Vzz_1e21_V_per_m2": 2.78, "asymmetry": 0.51}}}, "structure": {"cell": {"a": 7.088, "b": 12.277, "c": 7.085, "beta": 109.43}, "sites": [["Zn", "4a", 0, 0.0824, 0], ["Zn", "4a", 0.0215, 0.2409, 0.5014], ["Zn", "4a", 0.0265, 0.4068, 0.0201], ["Te", "4a", 0.391, 0.0855, 0.1314], ["Se", "4a", 0.39, 0.254, 0.6324], ["Se", "4a", 0.3912, 0.4172, 0.1319]], "relaxed_in": "r²SCAN+rVV10", "starting_structure": "a calculated one from the Alexandria database"}, "ground_state": {"method": "r²SCAN+rVV10", "program": "dft", "energy_above_hull_meV_per_atom": 14, "magnetic_order": "none"}, "notes_on_the_results": {"notes": ["Where the asymmetry is near 1, Vzz's sign and axis say little."]}, "run_times": {"this_property": ["r²SCAN+rVV10 single point with electric field gradients (12 atoms, 135 k-points): 23 s on 16 vCPUs (AMD EPYC)."]}}